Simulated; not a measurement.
{"property": "the formation energy and dipole of a step, from a vicinal face", "crystal": "RuAl, in the B2 structure", "terrace": "(110)", "step": "the step along [001]", "vicinal_face": "(210)", "PBEsol_sizes_ang": {"terraces' width": 6.32, "step's period": 2.98, "step's height": 2.11}, "series": ["The step along [001] on RuAl(110), by the terraces' width", "The step along [001] between (110) terraces, on the (210) faces of B2 crystals, by the crystal"], "method": "Plane-wave PAW DFT in VASP 6.6.1, in r²SCAN+rVV10, PBEsol, RPBE and LDA, with the datasets Al and Ru (made for PBE), a cutoff of 400 eV and 0.3 eV of first-order Methfessel–Paxton smearing, from which the energies are extrapolated to none. In rVV10, b is 11.95. PBEsol relaxed the atoms, keeping their symmetry, until no force passed 0.010 eV/Å, with rough real-space projectors and 40 k-points in the whole zone. Each method's energy is a single point on that structure, stretched to the method's own bulk lattice, on 190 k-points in PBEsol and as dense a mesh in the others. Each slab's energy includes a small correction for the truncation of its Ewald sum. The runs have no spin. There is no spin–orbit, zero-point or thermal term. No reconstruction was tried, though some real faces and edges have one.", "definitions": "A vicinal face is a regular staircase of terraces and steps, each one layer high. The step's energy is the face's energy less that of its terraces, for each period or length of step, so it includes the steps' interaction at this spacing. The terraces' part is read from a straight line through the energies of relaxed flat slabs of 4 to 12 layers, whose single points have 874 k-points, at as many Ru atoms for the area projected on the terrace. That fit, and the mean that gives the terrace's work function, weight the thicker slabs more. The edge can end at different rows of atoms, and 2 such endings are given, from the lowest in PBEsol up. No edge with partly filled rows or swapped atoms was tried. An edge with more or less Al has an energy that depends on the chemical potentials. It's given midway between the limits that the pure elements set at 0 K, and at each limit, though other compounds may narrow that range. The dipole is the fall in the work function from the flat terrace's, times the face's area for each period of step and the vacuum's permittivity, and is positive with its positive end outward. Each slab was cut from the bulk crystal with a centre of inversion, so that its two faces are alike, and no atom is held. Lengths are in Å, and atoms are listed from the outermost in. Neighbours are those within 3.09 Å as cut. An atom's move and the mean change in its distances to them are from the slab as cut. Its d centre is the mean energy of its filled d states, relative to the Fermi level.", "known_errors": "This method missed our check against 13 measured step energies, some of which are free energies at high temperature. r²SCAN+rVV10's median error was 17% (PBEsol 11%, LDA 14%, RPBE 41%), within our mark of 20%, but only 61% of clearly different pairs came in the right order, where we asked for 80%. Its eight values on Cu, Ag, Pt and Pb were all within 20%, and two on TiN(100) within 31%. On Nb(110) it was five times the measured value, whose surface probably held oxygen. Its dipoles were 28% under the measured one on Cu(111), and 76% under on Pt(111). In PBEsol tests, steps' energies on Cu(111), Cu(100), Ru(0001), Mo(110) and Ir(111) stayed within ±1.5% in slabs 16 to 24 Å thick. Al's were up to 17% higher at 18 Å than at 24 Å with a denser k-mesh and wider smearing, and their dipoles were up to 3.5 times as large, or of the other sign. From 24 to 36 Å, four of Al's then stayed within ±3%, though their dipoles still moved by 10 to 28%. One on Ir(110) varied by ±9% from 18 to 30 Å, one on Pb(100) by ±10% from 18 to 24 Å, and one on Pb(111) by ±13% from 18 to 36 Å. On wide terraces of Cu and Ag, a k-mesh 1.7 times as dense each way moved them by 1 to 3%. Relaxing in each method moved those on Cu, Ru, Mo and TiN(100) by at most 0.5%. None of 13 steps found a lower structure when shaken in a cell twice as long.", "endings": [{"ending": "the first, in which the atom with fewest neighbours is Al, with 8, and each period has 0.5 more Al atoms than the crystal and its terraces would have", "step_energy_meV_per_period": {"r²SCAN+rVV10": -267, "PBEsol": -275, "RPBE": -219, "LDA": -311}, "step_energy_meV_per_ang": {"r²SCAN+rVV10": -89.6, "PBEsol": -92.3, "RPBE": -72.5, "LDA": -104.9}, "agreement": "The methods agree on its sign, and their range is 34% of their mean.", "step_energy_at_the_Ru-rich_limit_meV_per_period": {"r²SCAN+rVV10": 83, "PBEsol": 32, "RPBE": 96, "LDA": 3}, "step_energy_at_the_Al-rich_limit_meV_per_period": {"r²SCAN+rVV10": -617, "PBEsol": -582, "RPBE": -534, "LDA": -625}, "changes_in_PBEsol's_energy_per_period_in_numerical_checks": {"a slab about 13 Å thick in place of 18": "+2 meV (1%)", "a k-mesh about 1.25 times as coarse each way": "-3 meV (1%)", "the two flat slabs of the nearest thicknesses in place of the line through all": "+2 meV (1%)"}, "trial_with_spin": "In r²SCAN+rVV10, on the relaxation's k-mesh and begun with 1 μB on each transition-metal atom, the thinner slab kept no moment over 0.05 μB.", "vicinal_face's_surface_energy_J_per_m2": {"r²SCAN+rVV10": 2.356, "PBEsol": 2.177, "RPBE": 1.786, "LDA": 2.243}, "vicinal_face's_work_function_eV": {"r²SCAN+rVV10": 4.38, "PBEsol": 4.35, "RPBE": 4.16, "LDA": 4.52}, "step_dipole_debye_per_period": {"r²SCAN+rVV10": 0.238, "PBEsol": 0.238, "RPBE": 0.224, "LDA": 0.246}, "change_in_PBEsol's_dipole_on_the_thinner_slab": "-0.005 debye (2%)", "in_PBEsol": {"missing_neighbours_per_period_beyond_the_terraces'": 2.0, "fall_in_the_step's_energy_by_relaxation_meV_per_period": 156, "slab": {"face": "(210)", "atoms": {"Al": 13, "Ru": 12}, "thickness_in_the_terrace's_layers": 8.0, "cell_ang": [[2.978, 0.0, 0.0], [0.0, 6.658, 0.0], [0.0, 0.0, 28.0]], "upper_face's_atoms_that_lack_neighbours": ["Al at 1.49 3.81 21.83; 8 neighbours; moved by +0.00 -0.19 -0.15; bonds -2.4%", "Ru at 0.00 1.93 21.28; 10 neighbours; moved by +0.00 -0.07 -0.04; bonds -1.3%; d centre -1.94 eV", "Al at 1.49 -0.01 20.64; 11 neighbours; moved by +0.00 -0.01 -0.02; bonds -0.4%", "Ru at 0.00 4.68 20.04; 13 neighbours; moved by +0.00 +0.02 +0.05; bonds -0.1%; d centre -2.27 eV"]}}}, {"ending": "the second, in which the atom with fewest neighbours is Ru, with 8, and each period has 0.5 fewer Al atoms than the crystal and its terraces would have", "step_energy_meV_per_period": {"r²SCAN+rVV10": 1318, "PBEsol": 1326, "RPBE": 1149, "LDA": 1388}, "step_energy_meV_per_ang": {"r²SCAN+rVV10": 442.1, "PBEsol": 445.4, "RPBE": 380.4, "LDA": 468.8}, "agreement": "The methods agree on its sign, and their range is 18% of their mean.", "step_energy_at_the_Ru-rich_limit_meV_per_period": {"r²SCAN+rVV10": 968, "PBEsol": 1019, "RPBE": 834, "LDA": 1074}, "step_energy_at_the_Al-rich_limit_meV_per_period": {"r²SCAN+rVV10": 1668, "PBEsol": 1633, "RPBE": 1464, "LDA": 1702}, "changes_in_PBEsol's_energy_per_period_in_numerical_checks": {"a slab about 13 Å thick in place of 18": "+21 meV (2%)", "a k-mesh about 1.25 times as coarse each way": "+0 meV (0%)", "the two flat slabs of the nearest thicknesses in place of the line through all": "-3 meV (0%)"}, "trial_with_spin": "In r²SCAN+rVV10, on the relaxation's k-mesh and begun with 1 μB on each transition-metal atom, the thinner slab kept up to 1.10 μB on an atom, and changed in energy by -99 meV for each period of step, with its terrace and all that lies beneath.", "vicinal_face's_surface_energy_J_per_m2": {"r²SCAN+rVV10": 3.634, "PBEsol": 3.471, "RPBE": 2.861, "LDA": 3.631}, "vicinal_face's_work_function_eV": {"PBEsol": 4.52, "RPBE": 4.27, "LDA": 4.74}, "step_dipole_debye_per_period": {"PBEsol": 0.151, "RPBE": 0.166, "LDA": 0.129}, "left_out": "That work function and the dipole aren't given in r²SCAN+rVV10, where the runs met their tolerance on the energy before the densities had settled enough for those.", "change_in_PBEsol's_dipole_on_the_thinner_slab": "-0.002 debye (1%)", "in_PBEsol": {"missing_neighbours_per_period_beyond_the_terraces'": 2.0, "fall_in_the_step's_energy_by_relaxation_meV_per_period": 156, "slab": {"face": "(210)", "atoms": {"Ru": 13, "Al": 12}, "thickness_in_the_terrace's_layers": 8.7, "cell_ang": [[2.978, 0.0, 0.0], [0.0, 6.658, 0.0], [0.0, 0.0, 28.0]], "upper_face's_atoms_that_lack_neighbours": ["Ru at 0.00 4.07 21.78; 8 neighbours; moved by +0.00 +0.07 -0.21; bonds -2.1%; d centre -1.78 eV", "Al at 1.49 1.94 21.27; 10 neighbours; moved by +0.00 -0.06 -0.05; bonds +0.4%", "Ru at 0.00 -0.15 20.72; 11 neighbours; moved by +0.00 -0.15 +0.06; bonds +0.0%; d centre -2.03 eV", "Al at 1.49 4.61 19.86; 13 neighbours; moved by +0.00 -0.05 -0.14; bonds -1.5%"]}}}], "terrace's_surface_energy_J_per_m2": {"r²SCAN+rVV10": 2.71, "PBEsol": 2.529, "RPBE": 2.064, "LDA": 2.632}, "terrace's_work_function_eV": {"r²SCAN+rVV10": 4.83, "PBEsol": 4.8, "RPBE": 4.58, "LDA": 4.99}, "crystal's_formation_energy_eV_per_formula_unit": {"r²SCAN+rVV10": -1.4, "PBEsol": -1.23, "RPBE": -1.26, "LDA": -1.26}, "bulk_lattices_ang": {"r²SCAN+rVV10": {"a": 2.981}, "PBEsol": {"a": 2.978}, "RPBE": {"a": 3.02}, "LDA": {"a": 2.961}}, "doubts": ["Some of these results are doubtful; see the notes after them."], "notes_on_the_results": {"doubts": ["Of the second ending: In r²SCAN+rVV10, spin lowers the thinner slab by 99 meV for each period of step, so that method's values, which are without spin, aren't of its lowest state. The other methods weren't tried with spin.", "The energy is negative in r²SCAN+rVV10, PBEsol, RPBE and LDA, by which the unreconstructed terrace may be unstable against forming steps."]}, "run_times": ["r²SCAN+rVV10 fit of a bulk lattice, in VASP, 3 runs (1 to 2 atoms): 104 to 517 s each on 16 vCPUs (AMD EPYC).", "PBEsol fit of a bulk lattice, in VASP, 3 runs (1 to 2 atoms): 15 to 189 s each on 16 vCPUs (AMD EPYC).", "RPBE fit of a bulk lattice, in VASP, 3 runs (1 to 2 atoms): 18 to 158 s each on 16 vCPUs (AMD EPYC, Intel Xeon).", "LDA fit of a bulk lattice, in VASP, 3 runs (1 to 2 atoms): 18 to 156 s each on 16 vCPUs (AMD EPYC).", "PBEsol relaxation of a slab, in VASP, 13 runs (8 to 25 atoms): 111 to 1,452 s each on 16 vCPUs (AMD EPYC, Intel Xeon).", "r²SCAN+rVV10 single point of a slab, in VASP, 18 runs (8 to 25 atoms): 128 to 4,839 s each on 16 vCPUs (AMD EPYC, Intel Xeon).", "PBEsol single point of a slab, in VASP, 15 runs (8 to 25 atoms): 144 to 1,355 s each on 16 vCPUs (AMD EPYC, Intel Xeon).", "RPBE single point of a slab, in VASP, 11 runs (8 to 25 atoms): 93 to 2,835 s each on 16 vCPUs (AMD EPYC, Intel Xeon).", "LDA single point of a slab, in VASP, 11 runs (8 to 25 atoms): 147 to 1,608 s each on 16 vCPUs (AMD EPYC, Intel Xeon)."]}